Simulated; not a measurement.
{"formula": "LiAuC2", "space_group": "P-6m2", "property": "band gap", "method": {"name": "HSE06, without phonons or spin–orbit coupling, but for the values that name the coupling", "program": "dft", "known_error": "In our tests on 150 semiconductors to which it gave 1 to 4 eV, HSE06 missed the measured gap by 0.3 eV on average, and was up to about 1 eV too narrow in ionic ones."}, "notes": ["The change that spin–orbit coupling makes to the gap is from HSE06 made self-consistent with it.", "In our tests on 16 gaps under 4 eV, HSE06 with the coupling was 0.2 eV narrower than measured on average, and it can be 1 eV narrower in an ionic crystal."], "values": {"band_gap_eV": 2.12, "gap_type": "indirect", "valence_top_at": "K", "conduction_bottom_at": "L", "least_direct_gap_eV": 2.51, "least_direct_gap_at": "L", "band_gap_with_spin_orbit_eV": 1.97, "least_direct_gap_with_spin_orbit_eV": 2.21}, "structure": {"cell": {"a": 3.786, "c": 5.2}, "sites": [["Li", "1a", 0, 0, 0], ["Au", "1d", "1/3", "2/3", 0.5], ["C", "2h", "1/3", "2/3", 0.1191]], "relaxed_in": "r²SCAN", "starting_structure": "a calculated one from the Materials Project"}, "ground_state": {"method": "r²SCAN", "program": "dft", "energy_above_hull_meV_per_atom": 450, "band_gap_eV": 1.53, "band_gap_with_spin_orbit_eV": 1.28, "magnetic_order": "none"}, "run_times": {"this_property": ["HSE06 single point with band energies, 2 runs (4 atoms): 8 s (100 k-points, bands at 2 k-points) and 14 s (180 k-points, bands at 5 k-points) on 16 vCPUs (Intel Xeon).", "HSE06+SOC single point with band energies (4 atoms, 100 k-points, bands at 2 k-points): 35 s on 16 vCPUs (Intel Xeon).", "Together these used 15 vCPU-minutes."]}}